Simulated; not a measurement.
{"formula": "MgO", "space_group": "Fm-3m", "property": "point defect", "of": {"defect": "Ti on Mg's site"}, "method": {"name": "HSE06 supercell at one k-point, with the atoms relaxed from where r²SCAN left them after a search in PBEsol, and corrected for its size, with r²SCAN's changes of energy in a larger supercell of 160 atoms", "program": "VASP 6.6.1, with our DFT code for the band gap and the permittivities, and pydefect 0.10.1 for the correction", "known_error": "Twelve levels of V to Ni in five semiconductors, none an oxide or halide, lay 0.2 eV too near the valence band on average and up to 0.75; those tests had no larger supercell and no relaxation in the hybrid. This method failed a later check on 3d metals on a host atom's site, though it would have passed without the cases in Ge. It missed 10 of 29 measured levels, and we allowed at most a fifth. With each missed one put at a band edge, it was off by 22% of the gap on average, and a guess of mid-gap by 22%. That leaves out 16 more, which it hadn't settled or hadn't been run for. Of the 14 in hosts other than Ge it missed 1, and was off by 9%, against that guess's 22%."}, "notes": ["Where Ti has a partly filled d or f shell, its levels are less sure, since its starting structures and spins come from semilocal functionals, and a hybrid too can misplace such a shell.", "Each charge's spin was chosen at a k-point that splits degenerate levels, and in PBEsol unless another came close there, so a higher one may be the true one. Only the nearest neighbours are listed, so longer bonds may be left out.", "The remaining notes are on the crystal's structure and ground state.", "The gap in r²SCAN is typically 20 to 30% too narrow, by our tests."], "caution": "Some of these results are doubtful; see the notes after them.", "values": {"host_band_gap_eV": 6.54, "stable_charges": [2, 1, 0], "transition_levels": [{"charges": "+2/+1", "above_valence_band_eV": 3.01, "below_conduction_band_eV": 3.53}, {"charges": "+1/0", "above_valence_band_eV": 4.89, "below_conduction_band_eV": 1.65}], "capture_of_a_carrier": {"charge_before": 2, "captures": "electron", "zero_phonon_line_eV": 3.53, "relaxation_energy_eV": 1.46, "mean_phonon_energy_meV": 84, "huang_rhys_factor": 17.5, "classical_barrier_to_nonradiative_capture_eV": 0.73, "emission_peak_if_radiative_eV": 2.07, "emission_width_at_300_K_eV": 0.86}}, "structure": {"cell": {"a": 4.204}, "sites": [["Mg", "4a", 0, 0, 0], ["O", "4b", 0.5, 0.5, 0.5]], "relaxed_in": "r²SCAN", "starting_structure": "a measured one from the Crystallography Open Database"}, "ground_state": {"method": "r²SCAN", "program": "our DFT code", "energy_above_hull_meV_per_atom": 0, "magnetic_order": "none"}, "notes_on_the_results": {"notes": ["Charges from +2 to −2 were calculated, in a supercell of 78 atoms whose images lie 9.9 Å apart. There, at one mean-value k-point, away from Γ, VASP relaxed 18 defect structures with PBEsol, and then, with r²SCAN, the best at each charge that the defect held. A relaxation stops, often at its first step in the second functional, once it is predicted to gain under 4 meV more in the first or 8 meV in the second, and that gain is counted. One that runs out of steps may have up to 50 meV left. The size correction (after Kumagai and Oba) uses a static permittivity of 9.8.", "VASP then relaxed the perfect cell and four of the defect's structures in HSE06, on the same lattice. The perfect cell's atoms hardly moved. The valence-band top is the perfect cell's highest level, moved by r²SCAN's step from its k-point to the true top, and the gap of 6.5 eV is HSE06's by our DFT code.", "With r²SCAN, VASP also relaxed the states that are stable or nearly so in a larger supercell, of 160 atoms whose images lie 12.6 Å apart, and corrected them likewise. That changed their energies by −0.10 eV at +2, −0.01 eV at +1, 0.00 eV at 0 and −0.02 eV at −1. HSE06 wasn't run in that cell, and its energies at those charges are given the same changes.", "As the Fermi level rises through the gap, the defect's charge goes from +2 to +1, then 0. (+2/+1) lies 3.01 eV above the valence-band top and 3.53 eV below the conduction-band bottom. (+1/0) lies 4.89 eV above the valence-band top and 1.65 eV below the conduction-band bottom. No negative state was found to be stable in the gap (though the crossing (0/−1) lies only 0.27 eV inside the conduction band).", "Counting from the valence-band top, the study from r²SCAN's energies, in the same gap, has (+2/+1) at 3.40 eV; (+1/0) at 5.01 eV.", "At a charge of +2, it has 6 O at 1.97 Å, where Mg had 6 O at 2.10 Å. At a charge of +1, with one unpaired electron and 94% of the atoms' spin on one Ti, it has 6 O at 2.02 to 2.09 Å, where Mg had 6 O at 2.10 Å. At a charge of 0, with two unpaired electrons and 97% of the atoms' spin on one Ti, it has 6 O at 2.14 to 2.20 Å, where Mg had 6 O at 2.10 Å.", "The defect's own relaxation in HSE06 gained 0.01 eV at +2, 0.01 eV at +1, 0.02 eV at 0 and 0.01 eV at −1.", "At a charge of +2 the defect can capture an electron from the conduction-band bottom, which frees 3.53 eV. The atoms then move, by 1.1 amu^½ Å in mass-weighted distance, and give 1.46 eV to phonons, so the emission peaks at 2.07 eV. Of that relaxation, 0.53 eV is the correction for the cell's size, mostly for the ions' polarisation beyond it. The motion and its forces are only those within the cell. By the forces that set off that motion, the phonons' mean energy is 84 meV, and so the Huang–Rhys factor is 17. That makes the band 0.82 eV wide at half its height in the cold, and 0.86 eV at 300 K. The two states' parabolas cross 0.73 eV up, which is the classical barrier to capture without light. Any error in HSE06's gap passes into these energies. Stiff modes rule the phonons' mean energy, so the Huang–Rhys factor is a lower bound. This isn't the light of a transition within Ti's own d or f shells, which wasn't calculated. In our one test, HSE06 put the emission of C in GaN 0.6 eV too low.", "HSE06 often makes so wide a gap too narrow, by a few tenths of an eV or, in the widest, by over 2 eV, so levels may lie further from one edge or both than is given, and one just inside the true gap may be missed.", "The functionals r²SCAN and HSE06 agree that this defect can turn positive (a donor level), and that it is stable at a charge of +2, +1 and 0. A level counts here however deep it is, and needn't dope the crystal. Of the levels that can be compared, (+2/+1) differs most: r²SCAN and HSE06 put it 52% and 46% of the way up their gaps, and differ by 6% of the gap. These results aren't independent: the hybrid starts from r²SCAN's structures and spins and tries no other charge, and r²SCAN takes HSE06's band edges. The defect wasn't calculated in DD-RSH-CAM.", "Across a series of dopants on Mg's site in this crystal, r²SCAN and HSE06 mostly agree on the trend of the levels that both give as values. Among 6 dopants, 26 pairs of those levels have the same charges and lie at least 5% of the gap apart in some functional, and both put 25 of these pairs in the same order. That leaves out any level that one of them doesn't settle, on which they may agree less. On whether a dopant can turn positive, negative, both or neither anywhere in the gap, they agree for 7 of the 9 whose stable charges both give. DD-RSH-CAM has too few of those levels to be compared.", "The remaining notes are on the crystal's structure and ground state.", "Learned potentials relaxed some other structures of this formula and put them higher, and DFT didn't calculate them, so one may still be lower."]}, "run_times": {"this_property": ["Our DFT code, r²SCAN single point (2 atoms, 8×8×8 k-mesh): 4 s on 4 vCPUs (Intel Xeon).", "Our DFT code, HSE06 single point (2 atoms, 7×7×7 k-mesh): 2 s on 16 vCPUs (Intel Xeon).", "Our DFT code, r²SCAN single point with band energies (2 atoms, 10×10×10 k-mesh, bands at 4 k-points): 6 s on 4 vCPUs (Intel Xeon).", "Our DFT code, r²SCAN DFPT Γ-point phonons, permittivity and Born charges with their ground state (2 atoms, 8×8×8 k-mesh, further k-points of its own for the field's response): 7 s on 4 vCPUs (Intel Xeon).", "pydefect, finite-size charge corrections, 24 runs: 2 to 3 s each on 4 vCPUs, summing to 57 s.", "Its runs, timed or not, include those on the perfect crystal, and the semilocal search for the defect's structures."]}}